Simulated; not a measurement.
{"formula": "DyPt2In", "space_group": "P6_3/mmc", "property": "plasma frequency and Fermi velocity", "method": {"name": "r²SCAN", "program": "Our DFT code and BoltzTraP2 26.3.1", "known_error": "In our tests on 28 metals, its plasma frequencies missed the measured ones by 13% in the median and were mostly too high, most of all in the magnets Fe and FeSn, at 1.7 and 2.6 times the measured."}, "notes": ["BoltzTraP2 interpolated the bands from 135 irreducible k-points. The sums over the Fermi surface are at 300 K, without spin–orbit coupling. The plasma frequency is Drude's, unscreened. All electrons are taken to have one mean free path λ, which isn't calculated. Correlations that make electrons heavier are left out.", "The remaining notes are on the crystal's structure and ground state.", "Dy is calculated as trivalent, with its 4f electrons held in the core, so their moment and levels are left out. Its PAW file is pslibrary's, regenerated with an added f projector that was set by agreement with VASP.", "The ground state's values with spin–orbit coupling are our DFT code's without it, plus the changes that VASP finds in r²SCAN, since our DFT code can't add it with our PAW files that hold 4f electrons in the core."], "caution": "The crystal's structure or ground state is in some doubt; see the notes after the results.", "structure": {"cell": {"a": 4.54, "c": 8.992}, "sites": [["Dy", "2c", "1/3", "2/3", 0.25], ["Pt", "4f", "1/3", "2/3", 0.5915], ["In", "2a", 0, 0, 0]], "relaxed_in": "r²SCAN", "starting_structure": "a calculated one from the Materials Project"}, "values": {"plasma_frequency_eV": 4.87, "rms_fermi_velocity_1e5_m_per_s": 5.86, "resistivity_times_mean_free_path_1e-16_ohm_m2": 13.6, "lowest_plasma_frequency_eV": 4.45, "highest_plasma_frequency_eV": 5.06, "resistivity_times_mean_free_path_along_best_axis_1e-16_ohm_m2": 12.6, "resistivity_times_mean_free_path_along_worst_axis_1e-16_ohm_m2": 16.3}, "ground_state": {"method": "r²SCAN", "program": "our DFT code", "energy_above_hull_meV_per_atom": 0, "magnetic_order_without_4f_moments": "none"}, "notes_on_the_results": {"notes": ["The plasma frequency is 5.06 eV in the ab plane and 4.45 along c, with a root mean square of 4.87. On their own k-mesh, these sums have 0.53 states per eV and atom at the Fermi level.", "The resistivity times λ is 12.6 × 10⁻¹⁶ Ω m² in the ab plane and 16.3 along c, with a harmonic mean of 13.6.", "The remaining notes are on the crystal's structure and ground state.", "Learned potentials relaxed some other structures of this formula and put them higher, and DFT didn't calculate them, so one may still be lower."]}, "run_times": {"this_property": ["Our DFT code, r²SCAN single point with band energies, 2 runs (8 atoms, 405 k-points): 10 s (bands at 56 k-points) and 13 s (bands at 135 k-points) on 4 vCPUs (AMD EPYC).", "Our DFT code, r²SCAN single point with band energies (8 atoms, 405 k-points, bands at 320 k-points): 11 s on 16 vCPUs (AMD EPYC).", "BoltzTraP2, band interpolation and Boltzmann transport, 2 runs (8 atoms, 5 bands): 10 s (56 irreducible k-points) and 11 s (135 irreducible k-points) on 4 vCPUs (AMD EPYC).", "Together these used 5.9 vCPU-minutes."]}}